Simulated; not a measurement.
{"formula": "TmPdSn", "space_group": "Pnma", "property": "optical response and colour of a metal", "method": {"name": "r²SCAN", "program": "our DFT code", "known_error": "In our tests on 21 metals, its reflectance near 633 nm missed the measured one by 4 percentage points in the median, but by 19 to 28 in copper, TiN and AuAl₂, and in an earlier test by 38 in VN."}, "notes": ["The spectrum is that of independent particles, without local fields or spin–orbit coupling. The free electrons' damping isn't calculated, but taken as 0.1 eV. The transitions between bands are smeared by 0.1 eV, and their lifetimes, which would smooth peaks and dips, are left out.", "A reflectance is a flat surface's at normal incidence, and the colour is that of its mirror reflection in daylight. They and ε are means over polarisations. The film is free-standing and has that mean ε, and the sunlight is AM1.5G. The sphere is far smaller than the wavelength, and a value for a range is a mean over photon energy.", "The 4f electrons of Tm are held in the core, so every transition from or to them is missing.", "The lowest plasmon is taken as the first energy at which ε₁ rises through zero with an ε₂ under 2, or under 5 if that zero is sharp. The strongest peak of energy loss can lie far higher. Over 8 eV ε₁ often grazes zero, so the plasmon can be many eV wide, and another zero could have counted. Its energy hasn't been tested against measurement.", "The remaining notes are on the crystal's structure and ground state.", "Tm is calculated as trivalent, with its 4f electrons held in the core, so their moment and levels are left out. Its PAW file is pslibrary's, regenerated with an added f projector that was set by agreement with VASP.", "The ground state's values with spin–orbit coupling are our DFT code's without it, plus the changes that VASP finds in r²SCAN, since our DFT code can't add it with our PAW files that hold 4f electrons in the core."], "values": {"unscreened_plasma_energy_of_free_electrons_eV": 4.0, "least_unscreened_plasma_energy_over_polarisations_eV": 3.64, "polarisation_of_plasmon_and_onset": "along b", "lowest_plasmon_eV": 14.0, "interband_onset_eV": null, "reflectance_percent": {"450 nm": 38, "550 nm": 46, "633 nm": 52, "650 nm": 52}, "permittivity_at_633_nm": {"ε1": 0.17, "ε2": 15}, "interband_ε2": {"0.5 eV": 32, "0.75 eV": 16, "1 eV": 18, "1.25 eV": 19, "1.5 eV": 17, "2 eV": 14, "3 eV": 9.6, "5 eV": 8.8}, "colour_CIELAB": {"L*": 74, "a*": 2, "b*": 10, "C*": 10}, "sunlight_absorbed_by_an_opaque_piece_percent": 49, "daylight_through_a_10_nm_film_percent": 35, "width_of_hyperbolic_range_eV": 0.0, "absorption_of_a_small_sphere_in_water_um2_per_um3": {"400 to 700 nm": 19, "700 to 1350 nm": 7.4}, "mean_interband_ε2_from_800_to_2500_nm": 19}, "structure": {"cell": {"a": 7.079, "b": 4.588, "c": 7.876}, "sites": [["Tm", "4c", 0.009, 0.25, 0.2084], ["Pd", "4c", 0.2956, 0.25, 0.9173], ["Sn", "4c", 0.1982, 0.25, 0.5885]], "relaxed_in": "r²SCAN", "starting_structure": "a calculated one from the Open Quantum Materials Database"}, "ground_state": {"method": "r²SCAN", "program": "our DFT code", "energy_above_hull_meV_per_atom": 15, "magnetic_order_without_4f_moments": "none"}, "notes_on_the_results": {"notes": ["The free electrons' plasma energy is 4.00 eV (3.8 along a, 4.5 along b and 3.6 along c). The plasmon is given for light polarised along b, where the crystal conducts best. That polarisation's ε₁ first rises through zero at 1.33 eV, but with an ε₂ of 9.9 that is too damped to count as a plasmon. The lowest zero that is sharp, or has little loss, is the plasmon at 14.00 eV.", "For light polarised along b, the ε₂ of the transitions between bands is already over 1 at 0.3 eV, the lowest energy that is looked at, so no onset is given. A clear window, in which it stays under 1 just above the plasmon, is looked for only where the plasmon lies under 5 eV.", "At 633 nm, by axis, ε is −8.6 + 13i along a, 2.2 + 14i along b and 7.0 + 17i along c. Depending on the polarisation, it reflects 63% along a, 45% along b and 46% along c, a contrast of 18 points.", "The absorption of a small sphere of it in water has no strong, clear peak between 0.5 and 5 eV, but rises to 57 μm² per μm³ by 5 eV. The sphere's plasmon needs ε₁ near −3.5 and a small ε₂.", "From 0.78 eV to 2.52 eV, ε₁ is negative for one polarisation and positive for another, and that is the widest of several such stretches. But to count as hyperbolic it has to be larger in size than ε₂ in both, and no such range is 0.05 eV wide. Within that stretch it comes nearest at 0.96 eV, where ε is 16 + 23i along a, −13 + 15i along b and −6.1 + 18i along c.", "The remaining notes are on the crystal's structure and ground state.", "The crystal lies 15 meV per atom above another structure of this formula, one from the Materials Project in space group P-62m."]}, "run_times": {"this_property": ["Our DFT code, r²SCAN single point with independent-particle optics (12 atoms, 224 k-points, 112-point k-mesh for the optics, 201 bands, k·p interpolation between the k-points): 2.2 min on 4 vCPUs (AMD EPYC)."]}}